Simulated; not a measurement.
{"material": "Hf0.5Zr0.5O2 with La on 6.25% of the cation sites and compensating vacancies on 1.56% of the O sites, as a (111) film at +1% biaxial strain", "series": ["Hf0.5Zr0.5O2 with 2 X on cation sites and 1 anion vacancy, in a cell of 32 formula units, as a (111) film at +1% strain: the element X changes", "Hf0.5Zr0.5O2 with 2 La on cation sites and 1 anion vacancy, in a cell of 32 formula units, as a (111) film: the strain changes", "Fluorite oxides with 2 La on cation sites and 1 anion vacancy, in a cell of 32 formula units, as a (111) film at +1% strain: the host changes"], "method": "Plane-wave PAW DFT in our DFT code, with static nuclei, in a neutral periodic cell of 32 formula units, Hf15Zr15La2O63. Structures were searched with the learned potential PET-MAD, which also proposed the steps, and relaxed on r²SCAN+rVV10's forces at the k-point (¼, ¼, ¼). Values in r²SCAN, PBEsol and LDA are each relaxed again in that functional, on its own lattice, and HSE06's are single points on the r²SCAN+rVV10 structures. Energies, gaps and charges are taken on four k-points that include Γ, after a search for lower electronic states, which also tries spin in the main method, and in the others if the gap is narrow. A gap is between the last filled and the first empty level there, a defect's included. The smooth cutoff is centred at 570 eV, or 510 eV in HSE06. The film is a bulk cell with no surfaces, whose plane is held at this strain from the same composition's stress-free polar phase (positive is tensile). It can stretch and shear out of that plane. The polar phase's long axis is a, its polar and spacer layers alternate along b, and its polar axis is c. Space groups are those of the pure oxides. The starting state was tested for a plateau by relaxing its atoms further, towards 0.001 eV/Å, and then its cell if they moved, and any fall of over 0.5 meV per formula unit was kept. The reversed states and any minimum on a route weren't tested so. The cations are in one fixed quasi-random arrangement. Coordinations are Hoppe's effective ones, with their weighted bond lengths. The dopants' and vacancies' sites aren't searched again in the reversed state, so it can differ in energy. Uniform reversal is a climbing elastic band on which the rows of anions along c are held in step, as is the ions' net shift along a and b. The atoms are otherwise free. A barrier is its top over the starting state. That top wasn't tested for a second unstable direction, so a lower way may lie beside it. The polarisation is half the charge that a reversal moves along c, by Berry phases. Those phases, and the images' and the reversed state's energies, are at (¼, ¼, ¼). The steepest slope is the field along c at which the band's own path would run downhill throughout. Nothing is relaxed in a field, so it only estimates the intrinsic coercive field. Real films switch by nuclei and moving walls, at lower fields. The free path holds no atoms, and its barrier depends on the cell's size. It was searched with PET-MAD, on which its way between the saddles rests. The other methods have only the saddle that is highest in the main one.", "known_errors": ["The checks against measurements give mean differences, for r²SCAN+rVV10 unless another method is named. Our marks were set beforehand. A value's is in brackets, and changes between compositions or stresses have to be within 50% of their size, with 80% going the right way.", "The polarisation by the tetragonal route, against spontaneous ones inferred from Y-doped HfO2 films: 12% off on 3 values (mark 20%). This met our marks.", "That polarisation, against √3 times the remanent one of (111) HfO2 films with Ce, Y or Zr: 2.1 times as large on 5 values (mark 20%); the changes are 46% off; 2 of 2 go the right way. This missed our marks. A remanent value counts only the part of a film that is polar and switches.", "The steepest slope of a uniform reversal's energy against its polarisation, on the route where it's least, against the coercive fields along c of (111) HfO2 films with Ce, Y or Zr: 7.7 times as large on 5 values (mark 50%). This missed our marks. Films switch by nuclei and moving walls.", "Barriers have no measured values. Other dopants weren't checked, nor the effects of vacancies or strain.", "VASP's r²SCAN+rVV10 differs by 4% on 22 barriers (of 74 meV per formula unit on average).", "In undoped crystals, on 24 barriers (of 106 meV per formula unit on average), the differences from the RPA are 5% for r²SCAN+rVV10, 7% for r²SCAN, 5% for PBEsol, 9% for LDA and 12% for HSE06.", "The free path is searched twice, the second time harder, and the lower sound one is kept. ", "Our DFT code warns that the Berry phases' mesh is coarse, but 2×2×4 k-points changed 15 polarisations by 0.3% at most.", "Another quasi-random arrangement of the dopants changed 48 uniform barriers by 11% on average, and 37 meV per formula unit at most."], "starting_state": {"r²SCAN+rVV10": {"a_b_c_A": [5.3, 5.088, 5.127], "angles_deg": [90.7, 90.7, 90.7], "volume_per_cation_site_A3": 34.56, "by_element": {"La": {"coordination": 6.6, "bond_A": 2.402, "bader_charge_e": 2.14}, "Hf": {"coordination": 6.7, "bond_A": 2.138, "bader_charge_e": 2.73}, "Zr": {"coordination": 6.5, "bond_A": 2.146, "bader_charge_e": 2.68}, "O": {"coordination": 3.3, "bond_A": 2.147, "bader_charge_e": -1.36}}, "mean_anion_shifts_from_fluorite_A": {"tetragonal_along_a": 0.354, "polar_along_c": 0.269, "antipolar_along_c": 0.269}, "mean_stress_in_the_plane_GPa": 3.5}, "gap_eV": {"r²SCAN+rVV10": 3.94, "HSE06": 5.01}}, "uniform_reversal": {"by the tetragonal structure": {"motion": "The threefold oxygens go back through their fluorite sites, and the same layers end polar.", "barrier_meV_per_formula_unit": {"r²SCAN+rVV10": 59.8, "r²SCAN": 57.6, "PBEsol": 53.6, "LDA": 51.2, "HSE06": 56.5}, "polarisation_uC_per_cm2": {"r²SCAN+rVV10": 45.2, "r²SCAN": 43.1, "PBEsol": 45.6, "LDA": 47.6}, "steepest_slope_as_a_field_there_and_back_MV_per_cm": {"r²SCAN+rVV10": [10.1, 6.5], "r²SCAN": [9.3, 5.9], "PBEsol": [9.7, 6.3], "LDA": [9.5, 5.7]}, "reversed_state's_energy_meV_per_formula_unit": {"r²SCAN+rVV10": 39.7, "r²SCAN": 37.8, "PBEsol": 34.6, "LDA": 35.4}, "r²SCAN+rVV10": {"tetragonal_minimum": "none, so the band may pass by other structures", "polarisation_normal_to_the_film_uC_per_cm2": 26.0, "anions'_mean_travel_against_the_cations_A": 0.508, "effective_charge_of_an_anion_over_that_travel_e": -1.95, "images": {"charge_switched_uC_per_cm2": [0.0, 6.5, 13.0, 20.2, 28.7, 39.2, 49.4, 56.9, 66.5, 71.9, 78.0, 84.3, 90.4], "energy_meV_per_formula_unit": [0.0, 5.6, 18.6, 33.3, 43.0, 44.6, 46.8, 54.8, 59.6, 58.5, 52.6, 44.1, 39.7], "largest_force_left_eV_per_A": 0.04}}, "top": {"r²SCAN+rVV10": {"a_b_c_A": [5.284, 5.109, 5.101], "angles_deg": [90.7, 91.2, 90.6], "volume_per_cation_site_A3": 34.41, "by_element": {"La": {"coordination": 7.0, "bond_A": 2.381, "bader_charge_e": 2.14}, "Hf": {"coordination": 6.2, "bond_A": 2.125, "bader_charge_e": 2.73}, "Zr": {"coordination": 6.3, "bond_A": 2.143, "bader_charge_e": 2.69}, "O": {"coordination": 3.2, "bond_A": 2.143, "bader_charge_e": -1.36}}, "mean_anion_shifts_from_fluorite_A": {"tetragonal_along_a": 0.299, "polar_along_c": -0.099, "antipolar_along_c": -0.088}, "mean_stress_in_the_plane_GPa": 1.1}, "gap_eV": {"r²SCAN+rVV10": 3.82, "HSE06": 4.91}}}, "with the layers changing roles": {"motion": "The spacer layers turn polar as the polar ones turn into spacers. Halfway is the Pbcn structure, or the tetragonal one where the antipolar shift vanishes.", "barrier_meV_per_formula_unit": {"r²SCAN+rVV10": 44.7, "r²SCAN": 41.4, "PBEsol": 39.7, "LDA": 37.5, "HSE06": 40.5}, "polarisation_uC_per_cm2": {"r²SCAN+rVV10": 43.7, "r²SCAN": 41.5, "PBEsol": 43.4, "LDA": 40.5}, "steepest_slope_as_a_field_there_and_back_MV_per_cm": {"r²SCAN+rVV10": [10.3, 4.9], "r²SCAN": [9.3, 5.1], "PBEsol": [9.4, 4.7], "LDA": [9.6, 3.9]}, "reversed_state's_energy_meV_per_formula_unit": {"r²SCAN+rVV10": 24.4, "r²SCAN": 20.9, "PBEsol": 21.4, "LDA": 23.6}, "antipolar_shift_near_halfway_A": {"r²SCAN+rVV10": 0.07, "r²SCAN": 0.09, "PBEsol": 0.06, "LDA": 0.04}, "r²SCAN+rVV10": {"polarisation_normal_to_the_film_uC_per_cm2": 25.1, "anions'_mean_travel_against_the_cations_A": 0.489, "effective_charge_of_an_anion_over_that_travel_e": -1.95, "images": {"charge_switched_uC_per_cm2": [0.0, -0.5, 2.0, 4.7, 12.2, 20.7, 28.2, 35.7, 52.1, 64.4, 73.4, 80.4, 87.3], "energy_meV_per_formula_unit": [0.0, 0.1, 0.7, 3.2, 34.6, 42.7, 44.6, 44.0, 42.6, 34.5, 28.0, 24.4], "largest_force_left_eV_per_A": 0.07}}, "top": {"r²SCAN+rVV10": {"a_b_c_A": [5.263, 5.115, 5.119], "angles_deg": [90.5, 91.2, 90.8], "volume_per_cation_site_A3": 34.44, "by_element": {"La": {"coordination": 7.2, "bond_A": 2.402, "bader_charge_e": 2.14}, "Hf": {"coordination": 6.3, "bond_A": 2.125, "bader_charge_e": 2.73}, "Zr": {"coordination": 6.1, "bond_A": 2.133, "bader_charge_e": 2.69}, "O": {"coordination": 3.1, "bond_A": 2.138, "bader_charge_e": -1.36}}, "mean_anion_shifts_from_fluorite_A": {"tetragonal_along_a": 0.301, "polar_along_c": 0.067, "antipolar_along_c": 0.089}, "mean_stress_in_the_plane_GPa": 1.1}, "gap_eV": {"r²SCAN+rVV10": 4.01, "HSE06": 5.09}}}, "across the cation planes": {"motion": "The threefold oxygens go on through a plane of cations, by the Pbcm structure. That moves charge the opposite way to the other two routes.", "barrier_meV_per_formula_unit": {"r²SCAN+rVV10": 141.4, "r²SCAN": 151.5, "PBEsol": 141.9, "LDA": 141.4, "HSE06": 167.5}, "polarisation_uC_per_cm2": {"r²SCAN+rVV10": 66.8, "r²SCAN": 68.3, "PBEsol": 67.1, "LDA": 66.8}, "steepest_slope_as_a_field_there_and_back_MV_per_cm": {"r²SCAN+rVV10": [17.4, 16.0], "r²SCAN": [17.6, 16.5], "PBEsol": [17.6, 16.5], "LDA": [18.8, 17.3]}, "reversed_state's_energy_meV_per_formula_unit": {"r²SCAN+rVV10": 2.8, "r²SCAN": 2.9, "PBEsol": 1.9, "LDA": 1.4}, "r²SCAN+rVV10": {"polarisation_normal_to_the_film_uC_per_cm2": 38.4, "anions'_mean_travel_against_the_cations_A": 0.72, "effective_charge_of_an_anion_over_that_travel_e": -2.03, "images": {"charge_switched_uC_per_cm2": [0.0, 7.5, 17.6, 30.0, 46.3, 65.2, 84.0, 100.6, 114.6, 125.8, 133.6], "energy_meV_per_formula_unit": [0.0, 8.1, 40.3, 84.7, 124.6, 141.2, 126.8, 90.4, 43.8, 11.5, 2.8], "largest_force_left_eV_per_A": 0.04}}, "top": {"r²SCAN+rVV10": {"a_b_c_A": [5.337, 5.03, 5.074], "angles_deg": [92.0, 90.9, 90.9], "volume_per_cation_site_A3": 34.02, "by_element": {"La": {"coordination": 6.6, "bond_A": 2.428, "bader_charge_e": 2.14}, "Hf": {"coordination": 6.2, "bond_A": 2.122, "bader_charge_e": 2.71}, "Zr": {"coordination": 6.0, "bond_A": 2.133, "bader_charge_e": 2.67}, "O": {"coordination": 3.0, "bond_A": 2.123, "bader_charge_e": -1.35}}, "mean_anion_shifts_from_fluorite_A": {"tetragonal_along_a": 0.35, "polar_along_c": 0.615, "antipolar_along_c": 0.612}, "mean_stress_in_the_plane_GPa": 4.2}, "gap_eV": {"r²SCAN+rVV10": 4.05, "HSE06": 5.09}}}}, "easiest_uniform_route": {"r²SCAN+rVV10": "with the layers changing roles", "r²SCAN": "with the layers changing roles", "LDA": "with the layers changing roles", "HSE06": "with the layers changing roles"}, "lowest_free_path_found": {"search": "PET-MAD relaxed 14 paths, towards 3 reversed states. The one that was kept, by its r²SCAN+rVV10 top, began as the route with the layers changing roles, taken as a moving front. It has 2 high summits in PET-MAD, of which r²SCAN+rVV10 refined 2.", "barrier_meV_per_formula_unit": {"r²SCAN+rVV10": 31.8, "r²SCAN": 29.1, "PBEsol": 27.6, "LDA": 26.6, "HSE06": 28.4}, "r²SCAN+rVV10": {"barrier_eV_per_cell": 1.02, "barrier_over_the_lowest_uniform_one": 0.71, "rows_of_oxygen_at_the_top": {"under a fifth of the way": 1, "on their way": 8, "over four fifths of the way": 7}}, "top": {"r²SCAN+rVV10": {"a_b_c_A": [5.26, 5.119, 5.113], "angles_deg": [90.5, 91.3, 90.8], "volume_per_cation_site_A3": 34.4, "by_element": {"La": {"coordination": 7.1, "bond_A": 2.412, "bader_charge_e": 2.14}, "Hf": {"coordination": 6.3, "bond_A": 2.121, "bader_charge_e": 2.73}, "Zr": {"coordination": 6.4, "bond_A": 2.142, "bader_charge_e": 2.69}, "O": {"coordination": 3.2, "bond_A": 2.14, "bader_charge_e": -1.36}}, "mean_anion_shifts_from_fluorite_A": {"tetragonal_along_a": 0.306, "polar_along_c": -0.102, "antipolar_along_c": 0.124}, "mean_stress_in_the_plane_GPa": 0.7}, "gap_eV": {"r²SCAN+rVV10": 4.18, "HSE06": 5.29}}}, "changes": {"from": "Hf0.5Zr0.5O2 with La on 6.25% of the cation sites and compensating vacancies on 1.56% of the O sites, as a (111) film at 0% biaxial strain", "the barrier to uniform reversal by the tetragonal structure, in meV per formula unit": {"r²SCAN+rVV10": 0.2, "r²SCAN": 1.0, "PBEsol": 1.1, "LDA": -2.1, "HSE06": 2.9, "methods_agree_on_the_sign": "no"}, "the barrier to uniform reversal across the cation planes, in meV per formula unit": {"r²SCAN+rVV10": 4.1, "r²SCAN": 3.8, "PBEsol": 3.5, "LDA": 4.4, "HSE06": 3.7, "methods_agree_on_the_sign": "yes"}, "the barrier on the lowest free path found, in meV per formula unit": {"methods_agree_on_the_sign": "yes", "note": "The two paths lead to different reversed states, by different routes, which the methods can rank differently."}, "the polarisation that reverses by the tetragonal structure, in μC/cm²": {"r²SCAN+rVV10": -2.1, "r²SCAN": -2.4, "PBEsol": -2.2, "LDA": -1.9, "methods_agree_on_the_sign": "yes"}, "the polarisation that reverses across the cation planes, in μC/cm²": {"r²SCAN+rVV10": 1.4, "r²SCAN": 1.6, "PBEsol": 1.4, "LDA": 1.4, "methods_agree_on_the_sign": "yes"}}, "r²SCAN+rVV10_structure_at_the_top_with_the_layers_changing_roles": {"cell_A": [[10.526, -0.005, -0.081], [-0.142, 10.228, -0.081], [-0.142, -0.005, 10.237]], "fractional_positions": {"La": "0.9968 0.9974 0.0188; 0.2571 0.4956 0.2573", "Hf": "0.0075 0.9986 0.5112; 0.9871 0.2502 0.7599; 0.0129 0.5016 0.5075; 0.9963 0.7390 0.2593; 0.2604 0.2451 0.5136; 0.2630 0.7470 0.5123; 0.5102 0.2489 0.2795; 0.4883 0.2622 0.7749; 0.5045 0.5245 0.0045; 0.5057 0.5114 0.5174; 0.5083 0.7586 0.2738; 0.7459 0.9888 0.7601; 0.7511 0.2462 0.0022; 0.7603 0.2337 0.5094; 0.7567 0.7452 0.0028", "Zr": "0.9956 0.2470 0.2710; 0.9995 0.5046 0.0077; 0.9954 0.7468 0.7566; 0.2446 0.0021 0.2744; 0.2410 0.9996 0.7602; 0.2400 0.2376 0.9997; 0.2384 0.5048 0.7679; 0.2550 0.7613 0.0231; 0.4969 0.0184 0.0211; 0.5070 0.0070 0.5250; 0.4893 0.7623 0.7724; 0.7413 0.0043 0.2561; 0.7338 0.5028 0.2571; 0.7430 0.4946 0.7572; 0.7653 0.7373 0.5040", "O": "0.1523 0.1322 0.1461; 0.1047 0.1265 0.3883; 0.1540 0.1297 0.6330; 0.1091 0.1416 0.8787; 0.0817 0.3743 0.1484; 0.1514 0.3764 0.4171; 0.0792 0.3934 0.6646; 0.1561 0.3936 0.9130; 0.1401 0.6297 0.1201; 0.1105 0.6333 0.3867; 0.1555 0.6311 0.6317; 0.0942 0.6232 0.8750; 0.1122 0.8675 0.1668; 0.1693 0.8929 0.4182; 0.0900 0.8859 0.6536; 0.1558 0.8749 0.8916; 0.3956 0.1747 0.1299; 0.3629 0.1289 0.3871; 0.4052 0.1299 0.6401; 0.3501 0.1243 0.8849; 0.4081 0.3715 0.4000; 0.3335 0.3704 0.6537; 0.3965 0.3780 0.9105; 0.4030 0.6478 0.1291; 0.3710 0.6369 0.3918; 0.4048 0.6278 0.6380; 0.3517 0.6312 0.8868; 0.3503 0.9013 0.1447; 0.4133 0.8769 0.4017; 0.3449 0.8725 0.6527; 0.4033 0.8787 0.9048; 0.6410 0.1458 0.1435; 0.6109 0.1183 0.3924; 0.6568 0.1226 0.6390; 0.5947 0.1435 0.8940; 0.5413 0.4103 0.1634; 0.6592 0.3657 0.3905; 0.5817 0.3837 0.6519; 0.6464 0.3917 0.9044; 0.6474 0.6402 0.1359; 0.6087 0.6225 0.3862; 0.6563 0.6213 0.6302; 0.6061 0.6425 0.8847; 0.5880 0.9005 0.1570; 0.6647 0.8679 0.3917; 0.5930 0.8814 0.6542; 0.6505 0.8936 0.9083; 0.8794 0.1367 0.1497; 0.8571 0.1029 0.3965; 0.9052 0.1161 0.6379; 0.8428 0.1213 0.8808; 0.8186 0.3781 0.1411; 0.9079 0.3553 0.4099; 0.8311 0.3541 0.6555; 0.9016 0.3589 0.9014; 0.8943 0.6255 0.1313; 0.8600 0.6061 0.3816; 0.9034 0.6143 0.6323; 0.8480 0.6083 0.8885; 0.8420 0.8660 0.1536; 0.9226 0.8488 0.4069; 0.8411 0.8649 0.6429; 0.8868 0.8514 0.8848"}}, "run_times": ["tighter r²SCAN+rVV10 relaxations of the phases in our DFT code, 6 runs (95 atoms): 79 to 269 s each on 8 vCPUs (AMD EPYC, Intel Xeon).", "one route's r²SCAN+rVV10 relaxations and elastic bands in our DFT code, with starts and steps from PET-MAD, 3 runs (95 atoms): 1,229 to 3,061 s each on 8 vCPUs (Intel Xeon).", "a search for paths with PET-MAD, and its r²SCAN+rVV10 saddles in our DFT code, 2 runs (95 atoms): 1,122 to 2,384 s each on 16 vCPUs (Intel Xeon).", "r²SCAN+rVV10 single points in our DFT code, with a search for lower electronic states and Bader charges (95 atoms): 2,648 s on 8 vCPUs (Intel Xeon).", "the phases, bands and saddle relaxed again in r²SCAN, in our DFT code, with steps from PET-MAD (95 atoms): 1,652 s on 8 vCPUs (Intel Xeon).", "tighter r²SCAN relaxations of the phases in our DFT code (95 atoms): 440 s on 8 vCPUs (Intel Xeon).", "r²SCAN single points in our DFT code, with a search for lower electronic states (95 atoms): 991 s on 8 vCPUs (AMD EPYC).", "the phases, bands and saddle relaxed again in PBEsol, in our DFT code, with steps from PET-MAD (95 atoms): 1,446 s on 8 vCPUs (Intel Xeon).", "tighter PBEsol relaxations of the phases in our DFT code (95 atoms): 304 s on 8 vCPUs (Intel Xeon).", "PBEsol single points in our DFT code, with a search for lower electronic states (95 atoms): 310 s on 8 vCPUs (Intel Xeon).", "the phases, bands and saddle relaxed again in LDA, in our DFT code, with steps from PET-MAD (95 atoms): 2,479 s on 8 vCPUs (Intel Xeon).", "tighter LDA relaxations of the phases in our DFT code (95 atoms): 225 s on 8 vCPUs (AMD EPYC).", "LDA single points in our DFT code, with a search for lower electronic states (95 atoms): 532 s on 8 vCPUs (Intel Xeon).", "HSE06 single points in our DFT code, with a search for lower electronic states (95 atoms): 77 s on one H100.", "r²SCAN+rVV10 single points in our DFT code, with a search for lower electronic states and Berry phases (95 atoms): 3,572 s on 8 vCPUs (Intel Xeon).", "r²SCAN single points in our DFT code, with a search for lower electronic states and Berry phases (95 atoms): 2,347 s on 8 vCPUs (AMD EPYC).", "PBEsol single points in our DFT code, with a search for lower electronic states and Berry phases (95 atoms): 601 s on 8 vCPUs (Intel Xeon).", "LDA single points in our DFT code, with a search for lower electronic states and Berry phases (95 atoms): 1,233 s on 8 vCPUs (Intel Xeon)."]}